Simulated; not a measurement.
{"formula": "Rb2Pu(BO3)2", "space_group": "R-3m", "property": "relaxed structure and formation energy", "method": {"name": "r²SCAN+U (U = 1 eV on Pu)", "program": "dft", "known_error": "On 18 oxides and halides of Np and Pu in our tests, each left out of the fit of its elements' energies, it missed measured formation enthalpies by 0.04 eV per atom on average, but, partly against estimated enthalpies, it put some halides 0.05 to 0.27 too low."}, "notes": ["A learned potential took the relaxation's first steps, and DFT finished it. No distortion of lower symmetry was looked for, except any that an order of spins or orbitals brings, so the crystal may be unstable against one.", "The values with spin–orbit coupling rest on a further run, with no atom moved and the spins started along c. All the others leave it out.", "The hull is built from a list of measured and predicted phases of these elements, in the same method. Most of those were relaxed by a learned potential and then loosely by DFT, which in a few left the potential's cell as it was.", "The energies of the metals with a U, and of O₂, F₂ and Cl₂, each have a shift that is fitted to measured formation enthalpies.", "The density takes Pu's mass number as 244.", "The formation energy is relative to bcc Rb, Pu's fitted energy, α-rhombohedral B and O₂'s fitted energy.", "Our list of phases has no other structure of this formula, so none was compared.", "The moments on plutonium are the spins alone, without the orbital moment, which opposes the spin and is usually as large or larger. The real moments on plutonium, and their order, may be quite different, or they may vanish.", "Plutonium has no stable isotope, so this crystal is radioactive.", "The formation energy isn't corrected for spin–orbit coupling.", "In our tests on NpO₂ and PuO₂, the gap in r²SCAN+U was 0.9 to 1.4 eV too narrow (against the measured gaps in McCleskey et al., J. Appl. Phys. 113, 013515, 2013).", "r²SCAN+U can choose the wrong magnetic order, or give one to a crystal that really has none."], "caution": "Some of these results are doubtful; see the notes after them.", "values": {"formation_energy_eV_per_atom": -2.788, "energy_above_hull_meV_per_atom": 26, "band_gap_eV": 1.52, "gap_is_direct": true, "least_direct_gap_eV": 1.52, "density_g_per_cm3": 5.36, "volume_Å3_per_atom": 14.99, "magnetic_order": "ferromagnetic", "kind_of_order_is_decided_in_this_method": false, "net_moment_μB_per_formula_unit": 4.0, "band_gap_with_spin_orbit_eV": 1.49, "dimensions_of_bonding": 3, "is_polar": false, "nearest_neighbours_Å": {"B–O": 1.38, "Pu–O": 2.24, "Rb–O": 2.95}, "neighbours": {"Rb": "9 O (6 at 2.95 and 3 at 3.17 Å)", "Pu": "6 O at 2.24 Å [PuO₆ octahedron]", "B": "3 O at 1.38 Å", "O": "1 B at 1.38 Å, 1 Pu at 2.24 Å and 3 Rb (2 at 2.95 and 1 at 3.17 Å)"}, "shortest_distances_of_other_pairs_Å": {"Rb–B": 3.35, "Rb–Rb": 3.57, "Rb–Pu": 3.92}, "lowest_mixture_of_other_formulas": [{"formula": "RbBO2", "space_group": "R-3c", "share_of_atoms": 0.727, "formation_energy_eV_per_atom": -2.514, "structure_is_from": "the Materials Project"}, {"formula": "PuO2", "space_group": "Fm-3m", "share_of_atoms": 0.273, "formation_energy_eV_per_atom": -3.613, "structure_is_from": "the Materials Project"}], "energy_above_that_mixture_meV_per_atom": 26}, "structure": {"cell": {"a": 5.525, "c": 18.713}, "sites": [["Rb", "6c", 0, 0, 0.2094], ["Pu", "3a", 0, 0, 0], ["B", "6c", 0, 0, 0.403], ["O", "18h", 0.1442, 0.8558, 0.5963]], "relaxed_in": "r²SCAN+U (U = 1 eV on Pu)", "before_relaxation": {"source": "a calculated one from the Alexandria database", "space_group": "R-3m", "cell": {"a": 5.551, "c": 19.196}, "sites": [["Rb", "6c", 0, 0, 0.2104], ["Pu", "3a", 0, 0, 0], ["B", "6c", 0, 0, 0.4005], ["O", "18h", 0.1447, 0.8553, 0.5983]]}}, "notes_on_the_results": {"notes": ["Through its 6 O, Pu shares corners with 6 B. Through its 3 O, B shares corners with 3 Pu. That count leaves out Rb.", "The magnetic order is undecided, since the lowest states are too close to rank with confidence.", "An order of the f orbitals strains the crystal by up to 0.3% and shifts atoms by up to 0.02 Å, which is averaged out in the structure that is given.", "Occupations of the f shells' natural orbitals, out of 1 for each spin, with U = 1 eV on Pu: Pu, majority 0.99 × 4, 0.15, 0.14, 0.10 and minority 0.11, 0.10 × 2, 0.05, 0.04 × 2, 0.00. These 5f orbitals are found without spin–orbit coupling, which would mix them, so the real states are combinations of them.", "The electrons with a U may settle in several states, and this is the lowest that a search found in this cell. The orbitals with a U have less symmetry than the starting structure, and the atoms were free to follow.", "The band gap is direct, at the zone-boundary point k = (0, 0, 1.5). Both edges of the gap belong to the majority spin. Here k is in the reciprocal axes of the conventional cell."]}, "run_times": {"relaxation_and_ground_state": ["The learned potential PET-OMat, first guess at the structure, which DFT may not use (11 atoms): 8 s on 4 vCPUs (Intel Xeon).", "r²SCAN+U single point, 14 runs (spin-polarised): from 12 s (11 atoms, 48 k-points, light settings) to 77 s (11 atoms, 60 k-points) on 4 vCPUs (Intel Xeon), summing to 6.5 min.", "r²SCAN+U single point, 3 runs (spin-polarised): from 13 s (22 atoms, 24 k-points, light settings) to 3.1 min (44 atoms, 80 k-points) on 16 vCPUs (Intel Xeon), summing to 3.7 min.", "r²SCAN+U search for the lowest filling of the orbitals, 3 runs (11 atoms, 16 k-points, spin-polarised, light settings): 15 to 84 s each on 4 vCPUs (Intel Xeon), summing to 2.3 min.", "r²SCAN+U relaxation, 6 runs (spin-polarised): from 43 s (11 atoms, 245 k-points, 2 steps) to 2.6 min (22 atoms, 160 k-points, 2 steps) on 16 vCPUs (Intel Xeon), summing to 9.8 min.", "r²SCAN+U single point with band energies, 3 runs (11 atoms, 320 k-points, spin-polarised): from 34 s (bands at 113 k-points) to 38 s (bands at 28 k-points) on 16 vCPUs (Intel Xeon), summing to 1.8 min.", "r²SCAN+U single point with band energies (11 atoms, 36 k-points, bands at 13 k-points, spin-polarised): 33 s on 4 vCPUs (Intel Xeon).", "r²SCAN+U+SOC single point with band energies (11 atoms, 36 k-points, bands at 13 k-points): 52 s on 16 vCPUs (Intel Xeon).", "Together these used 4.9 vCPU-hours."]}}